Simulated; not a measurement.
{"formula": "C18H18N8Pd", "space_group": "P-1", "property": "spin–orbit splittings at the band edges", "method": {"name": "r²SCAN with spin–orbit coupling", "program": "dft", "known_error": "In our tests on 11 semiconductors with no atom heavier than tellurium, r²SCAN's split-off energies were typically 5% under the measured ones (in Carrier and Wei, arXiv:cond-mat/0403409), while its gaps are usually too narrow, and its spin splittings have had only one test against measurement (Sakano et al., arXiv:1205.3005)."}, "notes": ["The bands, and so the gap, were made self-consistent with spin–orbit coupling, with no atom moved.", "The crystal has an inversion, which with time reversal keeps every level twofold, so no band's spins are split.", "Coordinates of k are in the reciprocal axes of the conventional cell.", "The remaining notes are on the crystal's structure and ground state.", "In a crystal of molecules, the gap in r²SCAN+rVV10 was typically 35 to 45% narrower than by G₀W₀ in our tests."], "values": {"r²SCAN_gap_without_the_coupling_eV": 2.45, "r²SCAN_gap_with_the_coupling_eV": 2.44, "valence_top_at": "zone-boundary point k = (0.5, 0, −0.5)", "conduction_bottom_at": "zone-boundary point k = (0.5, 0, −0.5)", "valence_spin_splitting_meV": 0, "valence_spin_splitting_coefficient_α_eV_Å": 0, "conduction_spin_splitting_meV": 0, "conduction_spin_splitting_coefficient_α_eV_Å": 0}, "structure": {"cell": {"a": 4.541, "b": 9.453, "c": 10.408, "alpha": 69.39, "beta": 87.15, "gamma": 78.13}, "sites": [["Pd", "1a", 0, 0, 0], ["C", "2i", 0.0051, 0.1467, 0.566], ["C", "2i", 0.0424, 0.3471, 0.1706], ["C", "2i", 0.0619, 0.0747, 0.7065], ["C", "2i", 0.1207, 0.474, 0.2138], ["C", "2i", 0.2496, 0.7378, 0.4785], ["C", "2i", 0.3128, 0.2287, 0.1688], ["C", "2i", 0.3111, 0.9509, 0.7702], ["C", "2i", 0.3686, 0.7716, 0.2444], ["C", "2i", 0.4388, 0.6964, 0.383], ["N", "2i", 0.1233, 0.8827, 0.201], ["N", "2i", 0.3239, 0.8954, 0.9083], ["N", "2i", 0.4358, 0.2201, 0.051], ["N", "2i", 0.463, 0.1246, 0.2831], ["H", "2i", 0.0639, 0.6043, 0.9314], ["H", "2i", 0.0756, 0.4337, 0.7963], ["H", "2i", 0.1203, 0.7094, 0.7597], ["H", "2i", 0.1608, 0.1118, 0.4949], ["H", "2i", 0.2037, 0.4275, 0.3204], ["H", "2i", 0.2955, 0.5256, 0.1492], ["H", "2i", 0.3027, 0.6814, 0.5872], ["H", "2i", 0.3586, 0.3921, 0.5856], ["H", "2i", 0.5066, 0.7452, 0.1643]], "relaxed_in": "r²SCAN+rVV10", "starting_structure": "a measured one from the Crystallography Open Database"}, "ground_state": {"method": "r²SCAN+rVV10", "program": "dft", "energy_above_hull_meV_per_atom": 184, "magnetic_order": "none"}, "notes_on_the_results": {"notes": ["Without the coupling, neither edge is a threefold level that lies clear of the other bands, so no split-off energy is given.", "The remaining notes are on the crystal's structure and ground state.", "Its volume ends 6% smaller than in the measured structure from which it began. The calculation leaves out thermal and zero-point expansion."]}, "run_times": {"this_property": ["r²SCAN single point, 2 runs (45 atoms): 9 s (30 k-points) and 14 s (96 k-points) on 16 vCPUs (AMD EPYC).", "r²SCAN single point with band energies, 2 runs (45 atoms, 30 k-points): 11 s (bands at 24 k-points) and 22 s (bands at 105 k-points) on 16 vCPUs (AMD EPYC).", "r²SCAN+SOC single point with band energies (45 atoms, 30 k-points, with a search for the band edges over many further k-points): 21 s on 16 vCPUs (AMD EPYC).", "Together these used 21 vCPU-minutes."]}}